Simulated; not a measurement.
{"formula": "LiRhO2", "space_group": "R-3m", "property": "orbital make-up of the electronic states", "method": {"name": "r²SCAN, with Löwdin's projections of the states", "program": "our DFT code", "known_error": "In our tests on 61 crystals, our DFT code and VASP agreed within 0.05 eV on a centre and 1 point on a share nine times in ten, but another choice of orbitals often changes a share by 10 to 60% of itself, and typically moves a centre by 0.1 eV, or by 0.3 for an early metal's d and 0.7 for a metal's p."}, "notes": ["Our DFT code projects the states on free atoms' orbitals, made orthogonal by Löwdin's method, and our own script averages over energy, so counts and shares are approximate.", "A shell's centre is the mean energy of the middle 80% of its filled states, over all its element's atoms, and its marks are the means around their 10% and 90% points. Its count includes its share of the bonds, so a formally empty shell has one too.", "What a shell has below the lowest energy that is counted, as in the 2s bands of N, O and F, is left out, so its count can be short.", "Energies are from the valence-band top, and states are counted down to −12 eV. A shell may have gaps between its marks, so its centre is a mean and needn't be a level. Weight in a distant band can pull a mark far out, and the centre too.", "The shares of the highest filled and the lowest empty state are means over any states that are degenerate with them. Those within 0.3 eV can differ, since a flatter band nearby can outweigh that state.", "The rest of the states lies in shells that aren't named, such as most elements' outer s, or in no orbital, as between the atoms. Most metals' empty p shells aren't projected on, so their neighbours' counts and shares take in part of that weight.", "The remaining notes are on the crystal's structure and ground state.", "In our tests on compounds of Rh, Ir, Pd, Pt or Au with oxygen or a halogen, the gap in r²SCAN was typically 30 to 50% narrower than HSE06's, which may itself be too wide."], "structure": {"cell": {"a": 3.04, "c": 14.09}, "sites": [["Li", "3a", 0, 0, 0], ["Rh", "3b", 0, 0, 0.5], ["O", "6c", 0, 0, 0.2434]], "relaxed_in": "r²SCAN", "starting_structure": "a calculated one from the Materials Project"}, "values": {"filled_shells": {"Rh 4d": {"electrons_per_atom": 7.4, "centre_eV": -2.43, "lower_mark_eV": -6.3, "upper_mark_eV": -0.3}, "O 2p": {"electrons_per_atom": 5.0, "centre_eV": -4.56, "lower_mark_eV": -6.5, "upper_mark_eV": -1.3}}, "shares_within_0.3_eV_of_the_valence_band_top_percent": {"Rh 4d": 67, "O 2p": 31, "the rest": 2}, "shares_within_0.3_eV_of_the_conduction_band_bottom_percent": {"Rh 4d": 61, "O 2p": 24, "the rest": 15}, "shares_of_the_highest_filled_state_percent": {"Rh 4d": 60, "O 2p": 39, "the rest": 1}, "shares_of_the_lowest_empty_state_percent": {"Rh 4d": 63, "O 2p": 19, "the rest": 18}}, "ground_state": {"method": "r²SCAN", "program": "our DFT code", "energy_above_hull_meV_per_atom": 0, "magnetic_order": "none"}, "run_times": {"this_property": ["Our DFT code, r²SCAN single point with density of states (4 atoms, 10×10×10 k-mesh, 21×21×21 k-mesh for the density of states): 12 s on 4 vCPUs (AMD EPYC)."]}}